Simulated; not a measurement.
{"material": "amorphous Nb₀.₈La₀.₂O₂.₃ on GaN", "family": "amorphous insulators on GaN and silicon carbide", "design": {"channel": "GaN", "host": "Nb", "guest": "La", "share": 0.2, "nitrogen": 0}, "what": "one cell of amorphous Nb₀.₈La₀.₂O₂.₃", "formula": "La6Nb24O69", "method": "Quenched from the melt with the learned potential PET-MAD, which also gave the vibrations, and relaxed with its cell in r²SCAN (our DFT code). The gap with vibrations is from one snapshot, so its difference from the gap at rest is noisy. A gap is at Γ. It passes over one filled level for every 20 anions, and up to as many empty ones that are spread over fewer than ten atoms. Our DFT code is version 0.2.0, and VASP is version 6.6.1, in our patched build r10. PET-MAD gives forces in two ways, as the gradient of its energy and by a quicker direct prediction, which needn't agree with it. This cell was quenched with the gradient, and the glasses in the method's own check against measurements with the direct forces. The optical permittivity is from r²SCAN in VASP.", "check_against_measurements": {"summary": "Barriers for holes were compared with 18 photoemission values from three groups, mostly of simple oxides on GaN. A change of insulator within one group's values was 0.63 eV off, against 1.03 eV for predicting no change, but among the metal oxides alone it was hardly better than predicting no change. Barriers for electrons failed the same check (1.6 eV off, no better than no change), and oxynitrides, the interface's own dipole and the other properties are unchecked.", "properties": {"barrier for holes": {"bar": "missed, with an error in a change of 0.63 eV, where 0.5 was allowed and predicting no change gives 1.03", "least_change_taken_as_resolved": "0.65 eV"}}, "failed": {"barrier for electrons": "an error in a change of 1.63 eV, against a bar of 0.50 and 1.60 for predicting no change"}}, "known_limit": "Against 12 measured cases on GaN and SiC, ten of this method's conduction edges were within about 0.8 eV, as often high as low. MgO's was about 3 eV too low, and that of an oxide of Al and Ti 1.5 eV too high. So a change in the barrier for electrons between insulators was no better than predicting none.", "caveats": ["By our own rule, a cell is partly crystallised if its cations' strongest Bragg peak is over half a perfect crystal's. Glassy ones have 0.15 to 0.4 of it, and some lie between.", "The hybrid's gaps of these glasses can miss those of real films by about 2 eV either way. Silica's is 9.9 eV against a measured 8.9 (Afanas'ev and Stesmans, 2000), and MgO's barriers on GaN are 2.3 eV for holes and 0.1 for electrons, against a measured 1.2 and 2.8 (Supardan and colleagues, 2019)."], "quench_ps": 14.4, "partly_crystallised": false, "density_g_cm3": 4.377, "optical_permittivity_zz": 4.056, "gap_ev": {"r2scan": 3.572, "hse06": 4.611, "dielectric_dependent_pbe0": 5.345, "dielectric_dependent_pbe0_with_vibrations": 5.005}, "cations": {"La": {"anions_around": 7.167, "median_bond_angstrom": 2.482}, "Nb": {"anions_around": 5.375, "median_bond_angstrom": 1.944}}, "largest_force_left_ev_angstrom": 0.02, "structure_from_learned_potential": {"lattice_angstrom": [[11.667, 0.0, 0.0], [0.0, 11.667, 0.0], [0.0, 0.0, 11.667]], "sites_fractional": [["O", 0.5312, 0.3344, 0.3562], ["Nb", 0.1924, 0.7601, 0.9257], ["Nb", 0.8571, 0.644, 0.5089], ["O", 0.3982, 0.6605, 0.4972], ["O", 0.2166, 0.8365, 0.479], ["O", 0.4819, 0.6269, 0.0054], ["O", 0.8985, 0.2219, 0.2808], ["La", 0.5605, 0.5372, 0.3941], ["O", 0.009, 0.4395, 0.2648], ["O", 0.2404, 0.3976, 0.7679], ["Nb", 0.9893, 0.1903, 0.402], ["O", 0.7959, 0.1091, 0.0575], ["O", 0.2936, 0.2777, 0.5768], ["O", 0.0684, 0.8199, 0.2933], ["O", 0.693, 0.3552, 0.7266], ["Nb", 0.0953, 0.0312, 0.7366], ["O", 0.2023, 0.3545, 0.1909], ["O", 0.4476, 0.562, 0.2258], ["Nb", 0.6577, 0.9159, 0.7861], ["O", 0.4466, 0.053, 0.0043], ["O", 0.8548, 0.2767, 0.8849], ["Nb", 0.8475, 0.5258, 0.2312], ["O", 0.0447, 0.9816, 0.6016], ["O", 0.5518, 0.4208, 0.895], ["Nb", 0.6091, 0.0936, 0.0295], ["O", 0.9466, 0.7987, 0.4903], ["O", 0.4964, 0.4169, 0.5641], ["O", 0.2925, 0.1716, 0.8906], ["Nb", 0.3981, 0.5307, 0.911], ["O", 0.9055, 0.4461, 0.081], ["Nb", 0.9394, 0.7821, 0.7989], ["O", 0.2561, 0.0342, 0.7255], ["O", 0.4978, 0.9896, 0.7801], ["O", 0.5112, 0.7533, 0.3173], ["O", 0.6417, 0.1952, 0.9134], ["O", 0.4435, 0.2538, 0.744], ["O", 0.9839, 0.0605, 0.8673], ["Nb", 0.4037, 0.267, 0.4283], ["O", 0.1788, 0.5894, 0.2685], ["O", 0.7509, 0.8172, 0.1705], ["O", 0.1263, 0.5214, 0.4943], ["Nb", 0.369, 0.0226, 0.8617], ["La", 0.2965, 0.514, 0.6024], ["O", 0.8654, 0.7066, 0.922], ["O", 0.4797, 0.1441, 0.5054], ["Nb", 0.5996, 0.0265, 0.4942], ["Nb", 0.1604, 0.4522, 0.3596], ["O", 0.9076, 0.6963, 0.6756], ["Nb", 0.0636, 0.3782, 0.1176], ["O", 0.6246, 0.7692, 0.7925], ["O", 0.1141, 0.826, 0.0498], ["Nb", 0.0657, 0.8857, 0.4421], ["O", 0.6933, 0.1312, 0.431], ["O", 0.8819, 0.4973, 0.5551], ["Nb", 0.948, 0.5475, 0.9447], ["O", 0.0413, 0.0354, 0.383], ["O", 0.1008, 0.1986, 0.7223], ["O", 0.5445, 0.213, 0.1215], ["O", 0.3427, 0.4158, 0.997], ["O", 0.9749, 0.4725, 0.815], ["Nb", 0.4128, 0.6986, 0.1653], ["Nb", 0.7004, 0.3664, 0.9333], ["O", 0.7048, 0.3558, 0.0834], ["Nb", 0.2628, 0.2513, 0.7325], ["O", 0.7496, 0.439, 0.3202], ["La", 0.676, 0.7106, 0.0004], ["O", 0.3051, 0.7859, 0.2645], ["Nb", 0.3724, 0.797, 0.4201], ["La", 0.8953, 0.3477, 0.6779], ["O", 0.0623, 0.6711, 0.8761], ["La", 0.3544, 0.243, 0.098], ["Nb", 0.1189, 0.716, 0.181], ["Nb", 0.5348, 0.378, 0.7158], ["O", 0.1104, 0.2931, 0.4046], ["O", 0.3161, 0.426, 0.4078], ["O", 0.8932, 0.629, 0.3491], ["O", 0.3009, 0.8842, 0.9018], ["Nb", 0.9159, 0.16, 0.9713], ["O", 0.9917, 0.6443, 0.1275], ["O", 0.0904, 0.8674, 0.8048], ["Nb", 0.6295, 0.8716, 0.2418], ["O", 0.2877, 0.6405, 0.855], ["O", 0.2658, 0.6854, 0.0715], ["O", 0.6659, 0.9884, 0.6339], ["O", 0.8287, 0.8987, 0.7869], ["La", 0.695, 0.2448, 0.2659], ["O", 0.7038, 0.6501, 0.4981], ["O", 0.5252, 0.8087, 0.114], ["O", 0.665, 0.9086, 0.396], ["O", 0.9117, 0.2144, 0.5349], ["O", 0.6558, 0.9463, 0.9461], ["O", 0.1008, 0.4765, 0.0022], ["O", 0.3446, 0.1968, 0.3055], ["O", 0.4446, 0.5184, 0.7488], ["O", 0.7777, 0.5102, 0.9162], ["O", 0.0365, 0.2252, 0.0574], ["O", 0.6244, 0.0239, 0.1902], ["O", 0.7341, 0.5973, 0.1536], ["O", 0.453, 0.9205, 0.4712]]}, "structure_after_r2scan": {"lattice_angstrom": [[11.558, 0.166, 0.065], [0.166, 11.607, 0.011], [0.065, 0.011, 11.788]], "sites_fractional": [["O", 0.5332, 0.3319, 0.3591], ["Nb", 0.1933, 0.764, 0.9273], ["Nb", 0.8572, 0.6431, 0.5139], ["O", 0.3986, 0.6602, 0.4962], ["O", 0.2145, 0.8361, 0.4771], ["O", 0.4848, 0.6237, 0.0085], ["O", 0.9023, 0.2294, 0.2771], ["La", 0.5628, 0.538, 0.396], ["O", 0.0076, 0.4453, 0.2669], ["O", 0.2282, 0.4001, 0.7624], ["Nb", 0.9882, 0.1954, 0.4012], ["O", 0.7958, 0.1053, 0.0585], ["O", 0.2942, 0.2787, 0.5769], ["O", 0.0653, 0.8219, 0.2938], ["O", 0.6964, 0.3535, 0.7308], ["Nb", 0.0968, 0.0293, 0.7343], ["O", 0.1999, 0.3543, 0.1939], ["O", 0.4483, 0.5573, 0.2268], ["Nb", 0.661, 0.916, 0.7817], ["O", 0.4467, 0.0565, 0.0006], ["O", 0.8587, 0.274, 0.8877], ["Nb", 0.8441, 0.5316, 0.2336], ["O", 0.044, 0.98, 0.6024], ["O", 0.5512, 0.4202, 0.8932], ["Nb", 0.6125, 0.0932, 0.0272], ["O", 0.9458, 0.7979, 0.493], ["O", 0.4994, 0.4175, 0.5662], ["O", 0.286, 0.1746, 0.8867], ["Nb", 0.4007, 0.5288, 0.9148], ["O", 0.903, 0.4494, 0.0841], ["Nb", 0.9432, 0.7808, 0.798], ["O", 0.2578, 0.0342, 0.7232], ["O", 0.4987, 0.9901, 0.7789], ["O", 0.5133, 0.7472, 0.3151], ["O", 0.6443, 0.194, 0.9123], ["O", 0.4405, 0.2559, 0.7454], ["O", 0.9923, 0.0576, 0.8718], ["Nb", 0.4041, 0.2648, 0.4276], ["O", 0.1804, 0.5903, 0.2657], ["O", 0.7531, 0.8213, 0.1636], ["O", 0.1254, 0.5311, 0.4904], ["Nb", 0.3689, 0.026, 0.8617], ["La", 0.2959, 0.5137, 0.5985], ["O", 0.8649, 0.7065, 0.9201], ["O", 0.4818, 0.142, 0.506], ["Nb", 0.6022, 0.0206, 0.49], ["Nb", 0.1586, 0.4565, 0.3586], ["O", 0.9135, 0.6936, 0.6774], ["Nb", 0.059, 0.376, 0.1216], ["O", 0.6327, 0.7685, 0.7885], ["O", 0.1117, 0.8295, 0.0515], ["Nb", 0.0623, 0.8861, 0.4426], ["O", 0.6949, 0.1228, 0.4236], ["O", 0.8881, 0.4949, 0.5572], ["Nb", 0.9487, 0.5482, 0.9469], ["O", 0.0408, 0.0387, 0.3857], ["O", 0.0948, 0.1989, 0.7184], ["O", 0.5427, 0.2149, 0.1176], ["O", 0.3409, 0.415, 0.9969], ["O", 0.9754, 0.4733, 0.8187], ["Nb", 0.4141, 0.695, 0.1661], ["Nb", 0.7036, 0.3672, 0.9322], ["O", 0.7081, 0.3511, 0.0801], ["Nb", 0.2577, 0.2532, 0.73], ["O", 0.7478, 0.4393, 0.3182], ["La", 0.6742, 0.7151, 0.9974], ["O", 0.3046, 0.7861, 0.2651], ["Nb", 0.3728, 0.7969, 0.4166], ["La", 0.9006, 0.3441, 0.6806], ["O", 0.0646, 0.6713, 0.8833], ["La", 0.3508, 0.2395, 0.0986], ["Nb", 0.1158, 0.7185, 0.1805], ["Nb", 0.5352, 0.3763, 0.7162], ["O", 0.1078, 0.298, 0.409], ["O", 0.3154, 0.4244, 0.4078], ["O", 0.8851, 0.6322, 0.3525], ["O", 0.2986, 0.8908, 0.9056], ["Nb", 0.9198, 0.1558, 0.9752], ["O", 0.9889, 0.6467, 0.1299], ["O", 0.0948, 0.8628, 0.801], ["Nb", 0.6296, 0.8707, 0.239], ["O", 0.2916, 0.6456, 0.8601], ["O", 0.2658, 0.6865, 0.0742], ["O", 0.6688, 0.9829, 0.6291], ["O", 0.8341, 0.9028, 0.7866], ["La", 0.6948, 0.2429, 0.2623], ["O", 0.7025, 0.6475, 0.5105], ["O", 0.5232, 0.8092, 0.1156], ["O", 0.6675, 0.9003, 0.392], ["O", 0.9042, 0.2178, 0.5306], ["O", 0.6547, 0.9445, 0.9422], ["O", 0.1002, 0.4706, 0.0051], ["O", 0.3481, 0.194, 0.3065], ["O", 0.4373, 0.5144, 0.7506], ["O", 0.7756, 0.5118, 0.9193], ["O", 0.037, 0.2217, 0.0613], ["O", 0.6201, 0.0243, 0.1893], ["O", 0.7282, 0.603, 0.1567], ["O", 0.4527, 0.9212, 0.4621]]}, "run_times": ["r²SCAN and HSE06 on the channel's crystal in our DFT code (4 atoms): 11 s on 16 vCPUs (Intel Xeon).", "melt and quench of the insulator on the channel with PET-MAD, 10 runs (276 atoms): 1,165 to 1,788 s each on 16 vCPUs (AMD EPYC).", "r²SCAN relaxation of the stack in our DFT code, 10 runs (366 atoms): 422 to 1,496 s each on 16 vCPUs (Intel Xeon).", "melt, quench and vibrations of the glass with PET-MAD, on its energy's gradient, 6 runs (99 atoms): 2,965 to 4,524 s each on 4 vCPUs (AMD EPYC).", "r²SCAN relaxation of the glass in our DFT code, 6 runs (99 atoms): 194 to 947 s each on 16 vCPUs (AMD EPYC, Intel Xeon).", "levels of the glass in our DFT code, once with HSE06 and twice with dielectric-dependent PBE0, 6 runs (99 atoms): 250 to 1,086 s each on 16 vCPUs (AMD EPYC, Intel Xeon)."]}